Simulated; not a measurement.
{"formula": "Ti3SnH", "space_group": "Pm-3m", "property": "Mössbauer parameters", "of": {"nucleus": "119Sn"}, "method": {"name": "r²SCAN", "program": "dft", "known_error": "In our tests its isomer shifts missed 27 measured ones by 0.12 mm/s on average, and its splittings were typically a quarter off, and too large for tin(II)."}, "notes": ["The parameters are for atoms at rest. Velocities are for the γ ray of 23.87 keV. The splitting has the sign of eQVzz, for the excited level's tabulated quadrupole moment Q of −132 mb (Stone, IAEA, INDC(NDS)-0833, 2021).", "The hyperfine field rests on the calculated magnetic order, leaves out its orbital and dipolar parts, and isn't given as a value. At Sb in Pd₂MnSb it was 15% too large (Phys. Rev. C 13, OSTI 7362589).", "The isomer shift is against CaSnO₃ or SnO₂, from the density at the nucleus by a straight line that is fitted to the measured shifts of 27 sites. How well it ranks similar crystals hasn't been tested.", "Spin–orbit coupling is left out, which can move the gradients at and beside Sn. In our tests it moved some heavy elements' by next to nothing, and Bi's in Bi₂Se₃ by over half.", "The gradients are those of the magnetic state, whose order, uneven filling of the orbitals or slight distortion can give a site a gradient or an asymmetry that the structure's symmetry forbids."], "caution": "The crystal's structure or ground state is in some doubt; see the notes after the results.", "values": {"sites": {"Sn": {"isomer_shift_mm_per_s": 1.43, "quadrupole_splitting_mm_per_s": -0.06, "Vzz_1e21_V_per_m2": 0.78, "asymmetry": 0, "Vzz_axis": "along ⟨111⟩", "contact_hyperfine_field_T": null}}}, "structure": {"cell": {"a": 4.167}, "sites": [["Ti", "3c", 0, 0.5, 0.5], ["Sn", "1a", 0, 0, 0], ["H", "1b", 0.5, 0.5, 0.5]], "relaxed_in": "r²SCAN", "starting_structure": "a calculated one from the Materials Project"}, "ground_state": {"method": "r²SCAN", "program": "dft", "energy_above_hull_meV_per_atom": 0, "magnetic_order": "antiferromagnetic", "kind_of_order_is_decided_in_this_method": false}, "notes_on_the_results": {"notes": ["At Sn the calculation gives a contact hyperfine field of size 0.2 T.", "By Löwdin's projections, Sn's valence shell holds 1.34 s and 3.48 p electrons, of which the p orbital along the axis of Vzz holds 1.16 electrons, and the two across it 1.16 each on average. These counts move charge from anions to cations, so they compare only between sites with like neighbours, and to about 0.03 electron. In our tests an imbalance of under 0.2 electron followed the gradient poorly. In a few test crystals an s electron was worth about +3.6 mm/s of shift, and a p electron −0.4.", "The structure's symmetry would allow no gradient at Sn, but the magnetic order, or a distortion too slight to be shown, breaks that symmetry.", "The remaining notes are on the crystal's structure and ground state.", "The magnetic order is undecided, since the lowest states are too close to rank with confidence. DFT often gives a metal weak moments that the real one lacks, so this one's may not be real.", "In its magnetic order, a distortion strains the crystal by up to 0.4%, which is averaged out in the structure that is given."]}, "run_times": {"this_property": ["r²SCAN single point with electric field gradients, 2 runs (10 atoms, spin-polarised): 29 s (11×11×11 k-mesh) and 61 s (14×14×14 k-mesh) on 16 vCPUs (AMD EPYC).", "r²SCAN single point (10 atoms, 9×9×9 k-mesh, spin-polarised): 25 s on 16 vCPUs (AMD EPYC).", "Together these used 31 vCPU-minutes."]}}